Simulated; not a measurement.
{"formula": "Y2HfPd9", "space_group": "P4/mmm", "property": "orbital make-up of the electronic states", "method": {"name": "r²SCAN, with Löwdin's projections of the states", "program": "our DFT code", "known_error": "In our tests on 61 crystals, our DFT code and VASP agreed within 0.05 eV on a centre and 1 point on a share nine times in ten, but another choice of orbitals often changes a share by 10 to 60% of itself, and typically moves a centre by 0.1 eV, or by 0.3 for an early metal's d and 0.7 for a metal's p."}, "notes": ["Our DFT code projects the states on free atoms' orbitals, made orthogonal by Löwdin's method, and our own script averages over energy, so counts and shares are approximate.", "A shell's centre is the mean energy of the middle 80% of its filled states, over all its element's atoms, and its marks are the means around their 10% and 90% points. Its count includes its share of the bonds, so a formally empty shell has one too.", "Energies are from the Fermi level, and states are counted down to −12 eV, or −17 for Y 4d and Hf 5d. A shell may have gaps between its marks, so its centre is a mean and needn't be a level. Weight in a distant band can pull a mark far out, and the centre too.", "Densities of states are of both spins, and are converged to about 5%, except beside narrow peaks and in dips. Those at the Fermi level are averaged over about 0.1 eV, so beside a steep edge they take in its tail.", "The d shell of Y is wide enough to take in part of the neighbours' states, so its weight in the filled states and at the Fermi level can be too high.", "These states are calculated without spin–orbit coupling, which would split Hf 5d."], "caution": "Some of these results are doubtful; see the notes after them.", "values": {"filled_shells": {"Y 4d": {"electrons_per_atom": 2.0, "centre_eV": -2.82, "lower_mark_eV": -4.5, "upper_mark_eV": -0.6}, "Hf 5d": {"electrons_per_atom": 2.7, "centre_eV": -3.22, "lower_mark_eV": -5.0, "upper_mark_eV": -0.7}, "Pd 4d": {"electrons_per_atom": 9.3, "centre_eV": -2.82, "lower_mark_eV": -4.4, "upper_mark_eV": -1.1}}, "states_at_the_fermi_level_per_eV_per_atom": 0.24, "mean_states_per_eV_per_atom_in_ranges_from_the_fermi_level": {"−1.5 to 0 eV": 0.87, "−0.3 to 0 eV": 0.31, "0 to 0.3 eV": 0.21, "0 to 1.5 eV": 0.11}, "shares_at_the_fermi_level_percent": {"Y 4d": 22, "Pd 4d": 21, "Hf 5d": 14, "the rest": 44}, "states_at_the_fermi_level_per_eV_per_atom_of_its_element": {"Y 4d": 0.33, "Hf 5d": 0.4, "Pd 4d": 0.067}}, "structure": {"cell": {"a": 4.055, "c": 12.175}, "sites": [["Y", "2g", 0, 0, 0.332], ["Hf", "1a", 0, 0, 0], ["Pd", "1c", 0.5, 0.5, 0], ["Pd", "2e", 0, 0.5, 0.5], ["Pd", "2h", 0.5, 0.5, 0.3289], ["Pd", "4i", 0, 0.5, 0.1573]], "relaxed_in": "r²SCAN", "starting_structure": "a calculated one from the Alexandria database"}, "ground_state": {"method": "r²SCAN", "program": "our DFT code", "energy_above_hull_meV_per_atom": 0, "magnetic_order": "none"}, "notes_on_the_results": {"notes": ["Within 1.5 eV of the Fermi level the density of states, per eV and atom and averaged over about 0.1 eV, is highest (1.36) at the lower end of that range. Within 1.5 eV of the Fermi level it is lowest (0.044) at +1.20 eV.", "The rest of the states lies in shells that aren't named, such as most elements' outer s, or in no orbital, as between the atoms. At the Fermi level it is so large that the named shells are a poor description. Most metals' empty p shells aren't projected on, so their neighbours' counts and shares take in part of that weight."]}, "run_times": {"this_property": ["Our DFT code, r²SCAN single point with density of states (12 atoms, 243 k-points, 1,536-point k-mesh for the density of states): 26 s on 16 vCPUs (AMD EPYC)."]}}